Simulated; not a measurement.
{"formula": "YSi", "space_group": "Cmcm", "property": "surface energy and work function", "of": {"face": "(1 1 0)", "termination": "Y, with Si at 1.13 Å beneath it as cut"}, "method": {"name": "r²SCAN on a slab", "program": "dft", "known_error": "In our r²SCAN tests, work functions were 0.2 eV too low on average and up to 0.7 (37 faces of 16 crystals), and five elements' mean surface energies within 21% of measurement; compounds' are untested."}, "notes": ["The surface stress is rough: in our test on one face of a metal, it went from 0.8 to 1.9 N/m with the mesh and the thickness.", "The cut breaks 27.4 Y–Si (2.96 to 3.13 Å) and 18.3 Y–Y (3.53 to 3.69 Å) bonds per nm², for the two new faces together.", "The slab is bare and stoichiometric. A learned potential (PET-OMat) chose its cut and starting positions, from which r²SCAN relaxed it. A reconstruction may have been missed, and no other thickness was tried."], "values": {"surface_energy_J_per_m2": 1.75, "work_function_eV": 2.45, "tensile_surface_stress_averaged_over_directions_N_per_m": 1.1, "outer_atoms_move_out_from_slab_middle_A": {"Y": -0.18}}, "structure": {"cell": {"a": 4.287, "b": 10.561, "c": 3.84}, "sites": [["Y", "4c", 0, 0.1404, 0.25], ["Si", "4c", 0, 0.4244, 0.25]], "relaxed_in": "r²SCAN", "starting_structure": "a calculated one from the Materials Project", "slab": {"atoms": 16, "thickness_A": 15.9, "surface_cell": {"a": 3.84, "b": 5.7, "gamma": 90.0}}}, "ground_state": {"method": "r²SCAN", "program": "dft", "energy_above_hull_meV_per_atom": 0, "magnetic_order": "none"}, "run_times": {"this_property": ["The learned potential PET-OMat, first guess at the structure, which DFT may not use (4 atoms): 9 s on 4 vCPUs (AMD EPYC).", "The learned potential PET-OMat, screening and relaxations of candidate slabs, 3 runs (at most 112 atoms): from 24 s (1 face) to 76 s (12 faces) on 16 vCPUs, summing to 2.1 min.", "r²SCAN relaxation in a fixed cell, 3 runs (cell with vacuum, 5 steps): from 20 s (12 atoms, 90 k-points) to 57 s (16 atoms, 81 k-points) on 16 vCPUs, summing to 2.0 min.", "r²SCAN single point, 3 runs (cell with vacuum): from 13 s (12 atoms, 195 k-points) to 21 s (16 atoms, 150 k-points) on 16 vCPUs, summing to 47 s.", "r²SCAN single point, 3 runs (4 atoms): from 11 s (2,535 k-points) to 14 s (2,550 k-points) on 4 vCPUs (AMD EPYC), summing to 36 s.", "Together these used 80 vCPU-minutes.", "These runs were for 3 cuts of its faces together."]}}